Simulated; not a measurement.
{"formula": "Cs3AuCl", "space_group": "P2_1/m", "property": "Mössbauer parameters", "of": {"nucleus": "197Au"}, "method": {"name": "r²SCAN+rVV10", "program": "dft", "known_error": "In our tests on ten salts, and no alloy, its splittings missed the measured ones by 0.4 mm/s on average, and by as much where they were small."}, "notes": ["The parameters are for atoms at rest. They are calculated with harder PAW data than usual. Velocities are for the γ ray of 77.3 keV.", "The hyperfine field rests on the calculated magnetic order, leaves out its orbital and dipolar parts, which can be as large, and isn't given as a value. It has hardly been tested at this nucleus, and may be several times off.", "Spin–orbit coupling is left out, which can move the gradients at and beside Au. In our tests it moved some heavy elements' by next to nothing, and Bi's in Bi₂Se₃ by over half.", "The line was fitted to shifts from −1.47 to +2.45 mm/s, so one outside that range may be further off.", "The remaining notes are on the crystal's structure and ground state.", "r²SCAN+rVV10 can give a metal moments that are too large, or that the real one lacks, and can choose the wrong order."], "caution": "Some of these results are doubtful; see the notes after them.", "structure": {"cell": {"a": 8.583, "b": 4.856, "c": 13.306, "beta": 102.98}, "sites": [["Cs", "2e", 0.0194, 0.25, 0.3437], ["Cs", "2e", 0.2624, 0.25, 0.9939], ["Cs", "2e", 0.4672, 0.25, 0.6552], ["Au", "2e", 0.6352, 0.25, 0.1734], ["Cl", "2e", 0.7559, 0.25, 0.5068]], "relaxed_in": "r²SCAN+rVV10", "starting_structure": "a calculated one from the Alexandria database"}, "values": {"sites": {"Au": {"isomer_shift_mm_per_s": null, "quadrupole_splitting_mm_per_s": null, "contact_hyperfine_field_T": null}}}, "ground_state": {"method": "r²SCAN+rVV10", "program": "dft", "energy_above_hull_meV_per_atom": 80, "magnetic_order": "ferromagnetic", "kind_of_order_is_decided_in_this_method": false}, "notes_on_the_results": {"notes": ["At Au the isomer shift comes out as +8.58 mm/s.", "At Au the quadrupole splitting comes out as 0.57 mm/s in size. That isn't given as a value, since a coarser mesh of k-points changes it by 0.14 mm/s.", "At Au the calculation gives a contact hyperfine field of +22.4 T, counted as positive along the crystal's net spin moment.", "The isomer shift is against a source in Pt, from the density at the nucleus by a straight line that is fitted to the measured shifts of 12 sites. It misses those by nearly a fifth of their range, so the shift isn't given as a value.", "The remaining notes are on the crystal's structure and ground state.", "The magnetic order is undecided, since a rougher run with opposed spins, which are slight within the atomic spheres, ended near or below parallel spins and wasn't followed up."]}, "run_times": {"this_property": ["r²SCAN+rVV10 single point with electric field gradients (10 atoms, 770 k-points, spin-polarised, 800 eV cutoff): 38 min on 32 vCPUs (Intel Xeon).", "r²SCAN+rVV10 single point with electric field gradients (10 atoms, 336 k-points, spin-polarised, 800 eV cutoff): 18 min on 16 vCPUs (Intel Xeon).", "Together these used 25 vCPU-hours."]}}